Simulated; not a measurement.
{"formula": "SrZrO3", "space_group": "R-3c", "property": "electronic permittivity and Born charges", "method": {"name": "HSE06 perturbation theory, with the ions held, on the structure from r²SCAN", "program": "dft", "known_error": "In our tests of HSE06 on 19 crystals without moments, the electronic permittivity was typically 2% from the measured one, and at worst 35% too low."}, "notes": ["The indices and the reflectance, at normal incidence, hold well below the gap and above the vibrations, and the polarisability is by Clausius and Mossotti's relation. A single permittivity is a mean over directions, and the single index and the reflectance follow from the mean electronic permittivity. The principal indices are listed lowest first, and the birefringence is their spread.", "Tensors have x along a and y in the plane of a and b, and a Born tensor is that of the atom at its site's listed position, with a row for each direction of the field.", "The remaining notes are on the crystal's structure and ground state.", "The gap in r²SCAN is typically 20 to 30% too narrow, by our tests."], "caution": "Some of these results are doubtful; see the notes after them.", "structure": {"cell": {"a": 5.837, "c": 14.178}, "sites": [["Sr", "6a", 0, 0, 0.25], ["Zr", "6b", 0, 0, 0], ["O", "18e", 0.4324, 0, 0.25]], "relaxed_in": "r²SCAN", "starting_structure": "a calculated one from the Open Quantum Materials Database"}, "values": {"electronic_permittivity": 4.01, "refractive_index": 2.0, "principal_refractive_indices": [1.985, 2.011, 2.011], "birefringence": 0.026, "reflectance_below_the_gap": 0.111, "electronic_polarisability_Å3_per_formula_unit": 8.34, "electronic_permittivity_tensor": [[4.05, 0, 0], [0, 4.05, 0], [0, 0, 3.94]], "born_charges_e": [{"site": "Sr", "mean": 2.49, "tensor": [[2.55, 0, 0], [0, 2.55, 0], [0, 0, 2.38]]}, {"site": "Zr", "mean": 5.76, "tensor": [[5.83, -0.39, 0], [0.39, 5.83, 0], [0, 0, 5.62]]}, {"site": "O", "mean": -2.75, "tensor": [[-1.97, 0, 0], [0, -3.62, -1.27], [0, -1.32, -2.66]]}]}, "ground_state": {"method": "r²SCAN", "program": "dft", "energy_above_hull_meV_per_atom": 7, "magnetic_order": "none"}, "notes_on_the_results": {"notes": ["The structure's stability wasn't tested in HSE06. In r²SCAN a vibration at Γ is imaginary, at 40i cm⁻¹.", "The remaining notes are on the crystal's structure and ground state.", "The crystal lies 7 meV per atom above another structure of this formula, a measured one (COD 1528398) in space group Pnma."]}, "run_times": {"this_property": ["HSE06 single point (10 atoms, 16 k-points): 7 s on 16 vCPUs (Intel Xeon).", "HSE06 DFPT permittivity and Born charges with their ground state (10 atoms, 16 k-points, 32-point k-mesh for the field's response in a reduced basis, 256-point k-mesh for the sum of the electric susceptibility, 2×2×2 k-mesh for the exact exchange in that response): 12 min on 16 vCPUs (Intel Xeon).", "Together these used 3.2 vCPU-hours."]}}